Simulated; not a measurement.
{"formula": "Cd5ZnO6", "space_group": "C2/m", "property": "lattice thermal conductivity", "of": {"temperature_K": 300}, "method": {"name": "the phonons' Boltzmann equation with three-phonon, four-phonon and isotope scattering, and wave-like tunnelling between branches, on forces from r²SCAN", "program": "The DFT code, phono3py 4.13 and FourPhonon 1.3, with our own scripts for the force constants", "known_error": "In our tests near 300 K, some in PBEsol, crystals that were too anharmonic for this method or had imaginary modes came out at 0.3 to 4 times the measured value."}, "notes": ["Cd and Zn are ordered here on sites with like surroundings, over which a real sample may mix them at random. The conductivity is the ordered model's. Scattering by disorder is left out, so the disordered alloy's may be several times lower, above all where it mixes unlike masses.", "An element's sites are numbered in the order in which the structure lists them.", "Wavevectors q are in the reciprocal axes of the conventional cell.", "The remaining notes are on the crystal's structure and ground state.", "The gap of an oxide of Zn, Cd, In or tetravalent Sn in r²SCAN is often half the real one."], "caution": "Some of these results are doubtful; see the notes after them.", "structure": {"cell": {"a": 5.679, "b": 9.861, "c": 5.672, "beta": 109.41}, "sites": [["Cd", "2a", 0, 0, 0], ["Cd", "4g", 0, 0.334, 0], ["Cd", "4h", 0, 0.1668, 0.5], ["Zn", "2d", 0, 0.5, 0.5], ["O", "4i", 0.2675, 0, 0.7306], ["O", "8j", 0.2413, 0.3411, 0.7446]], "relaxed_in": "r²SCAN", "starting_structure": "a calculated one from the Alexandria database"}, "values": {"conductivity_W_per_m_K": null}, "ground_state": {"method": "r²SCAN", "program": "dft", "energy_above_hull_meV_per_atom": 43, "magnetic_order": "none"}, "notes_on_the_results": {"notes": ["The conductivity isn't settled, since at 300 K the calculated widths of its phonons are on average 9.4% of their frequencies, and we trust this perturbation theory only up to 8%. The fitted force constants give no imaginary phonon.", "The solution itself came to 3.01 W/(m K), as a mean over directions. That and the figures below may be far off, and count as no values. In our tests, crystals that were too anharmonic mostly came out at 0.4 to 0.9 times their measured conductivities, but CuI at 4 times. The force constants were fitted to the forces in 118 randomly displaced supercells, without the long-range forces of Born charges, for which the crystal's gap in r²SCAN is too narrow.", "By direction, the solution came to 3.23 W/(m K) along a, 2.93 along b and 2.97 along c, and its principal values are 2.83, 2.93 and 3.26. The lowest lies 15° from the normal to a and b.", "The heat capacity is 2.94 MJ/(m³ K). In displacements as large as classical thermal motion's, the cubic forces are 20% of the harmonic ones. The strongest bonds set that figure, which says little of a loosely held atom. Over all the modes, most of which carry little heat, the phonons' widths are on average 9.4% of their frequencies. Four-phonon collisions make 19% of the scattering of those that carry the heat.", "Half of the heat is carried by phonons below 44 cm⁻¹, and nine tenths below 146, in a spectrum that reaches 489. Half is carried by free paths of over 23 nm, in modes that hold 0.41% of the heat capacity. Half is carried by phonons that are faster than 2.5 km/s, and half by those that live longer than 7.8 ps. These medians follow whichever modes still carry the heat, so more scattering can raise them.", "By frequency, in steps of 50 cm⁻¹ from zero, the shares of the heat are 55, 25, 10, 4, 1 and 1%, with 4% above 300. By branch, counted from the lowest at each wavevector, the first 6 carry 18, 42, 19, 1, 1 and 1%, and the other 30 together 18%.", "These are the 8 modes with the largest shares of the heat on this mesh of 810 wavevectors, each with its number of equivalent wavevectors, its frequency, speed and lifetime, and their joint share: branch 2 at q = (0, 1/5, 0), ×2, 18 cm⁻¹, 2.6 km/s, 200 ps, 7.4%; branch 2 at q = (1/9, 1/5, 0), ×4, 26 cm⁻¹, 2.6 km/s, 68 ps, 4.2%; branch 1 at q = (1/9, 0, −1/9), ×2, 21 cm⁻¹, 2.6 km/s, 110 ps, 4.0%; branch 2 at q = (1/9, 0, −1/9), ×2, 22 cm⁻¹, 2.6 km/s, 96 ps, 3.7%; branch 3 at q = (1/9, 0, 0), ×2, 36 cm⁻¹, 5.2 km/s, 22 ps, 3.1%; branch 2 at q = (0, 1/5, 1/9), ×4, 26 cm⁻¹, 2.6 km/s, 49 ps, 3.0%; branch 3 at q = (0, 0, 1/9), ×2, 37 cm⁻¹, 5.3 km/s, 20 ps, 2.9%; branch 2 at q = (1/9, 1/5, 1/9), ×4, 34 cm⁻¹, 2.5 km/s, 48 ps, 2.3%. The modes nearest Γ also stand for the longer waves that the mesh misses, so their shares, and those of the lowest frequencies, depend on the mesh. The four-phonon rates are sampled at random, so the lifetime and share of a mode that is scattered mostly that way can be far off.", "It would be 21% higher without four-phonon scattering, the same with one isotope of each element, and the same by relaxation times. Tunnelling between modes gives 23% of it, or 0.70 W/(m K), which is left out of the shares of the heat above. Our own correction for the longest sound waves, which phono3py's mesh samples poorly, gives 13% of the conductivity. In grains of 100 nm, whose walls scatter every phonon, it is 2.24 W/(m K), or 74% as much. That includes 0.70 W/(m K) of tunnelling, which was calculated again with the walls' scattering added to the modes' widths. Of the heat in those grains, tunnelling aside, half is carried below 64 cm⁻¹ and nine tenths below 185, and the lowest three branches carry 69%. With tunnelling, the conductivity within such a grain is 2.43 W/(m K) along a, 2.06 along b and 2.26 along c. Tunnelling isn't calculated again for the mean values without four-phonon scattering and with one isotope of each element, but is held at 0.70 W/(m K).", "By the fitted force constants, the lowest optical mode at Γ is 97 cm⁻¹, with 86% of its kinetic energy on Cd (54% on Cd1 and 20% on Cd2) and 11% on Zn; and the lowest mode of the waves that double the cell, at q = (0, 0, 1/2), is 67 cm⁻¹, moving the atoms mostly along a, with 86% of its kinetic energy on Cd (49% on Cd2 and 37% on Cd1) and 14% on O. A mode can be low because its atoms are heavy, so these shares needn't show which atom is held most loosely.", "At 300 K its phonons are strongly damped. Heat then also shifts their frequencies, which is left out, and can change the value by a third or more. This cell is nearly made up of copies of a smaller one, whose branches it folds together, so tunnelling's share isn't settled. In our test, on structures that a learned potential relaxed and with its forces, practically pure MgO, Si and AlN in cells of 16 to 64 atoms got 11 to 25% less conductivity than in their own cells, and up to 22% of it counted as tunnelling, against under 1%.", "A separate calculation of its harmonic spectrum, by frozen waves, found no imaginary mode at its own wavevectors."]}, "run_times": {"this_property": ["Drawing of randomly displaced supercells: 3 s on 4 vCPUs (AMD EPYC).", "r²SCAN single point, 122 runs: from 20 s (36 atoms, 45 k-points) to 87 s (60 atoms, 72 k-points) on 16 vCPUs (AMD EPYC), summing to 74 min.", "phono3py and FourPhonon, phonon Boltzmann transport with three-phonon scattering and randomly sampled four-phonon processes, after a fit of force constants to given forces (12 atoms, 810 three-phonon q-points): 6.4 min on 16 vCPUs (AMD EPYC).", "Together these used 22 vCPU-hours."]}}